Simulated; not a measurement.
{"formula": "BaCaRhIn2", "space_group": "P4/mmm", "property": "electric field gradients and quadrupole couplings", "method": {"name": "r²SCAN", "program": "dft", "known_error": "In our tests on 74 crystals, 83 quadrupole couplings of various elements lay typically 10% from the measured ones, and within 25% four times in five, though small ones can be far off."}, "notes": ["The gradients are for atoms at rest. Vzz is the tensor's principal value of largest size. A coupling is the size of eQVzz/h, for the isotope's tabulated quadrupole moment Q (Stone, IAEA, INDC(NDS)-0833, 2021).", "Spin–orbit coupling is left out, which can move the gradients at and beside In. In our tests it moved some heavy elements' by next to nothing, and Bi's in Bi₂Se₃ by over half."], "caution": "Some of these results are doubtful; see the notes after them.", "structure": {"cell": {"a": 5.272, "c": 5.292}, "sites": [["Ba", "1a", 0, 0, 0], ["Ca", "1c", 0.5, 0.5, 0], ["Rh", "1d", 0.5, 0.5, 0.5], ["In", "2e", 0, 0.5, 0.5]], "relaxed_in": "r²SCAN", "starting_structure": "a calculated one from the Alexandria database"}, "values": {"sites": {"Ba": {"Vzz_1e21_V_per_m2": -0.56, "asymmetry": 0.0, "isotope": "137Ba", "quadrupole_coupling_size_MHz": 3.19, "highest_NQR_line_MHz": 1.59}, "Ca": {"Vzz_1e21_V_per_m2": -5.66, "asymmetry": 0.0, "isotope": "43Ca", "quadrupole_coupling_size_MHz": 5.58, "highest_NQR_line_MHz": 1.2}, "Rh": {"Vzz_1e21_V_per_m2": 8.56, "asymmetry": 0.0}, "In": {"Vzz_1e21_V_per_m2": -26.3, "asymmetry": 0.77, "Vzz_axis": "at right angles to c (towards a neighbouring Rh)", "isotope": "115In", "quadrupole_coupling_size_MHz": 491, "highest_NQR_line_MHz": 77.8}}}, "ground_state": {"method": "r²SCAN", "program": "dft", "energy_above_hull_meV_per_atom": 77, "magnetic_order": "none"}, "notes_on_the_results": {"notes": ["By Löwdin's projections, In's p orbital along the axis of Vzz holds 0.87 electrons, and the two across it 0.64 each on average. These counts move charge from anions to cations, so they compare only between sites with like neighbours, and to about 0.03 electron. In our tests such counts followed large changes of a gradient, but not always those of about 10%.", "At Ba, Ca and Rh, a coarser mesh of k-points may change the gradient by up to a quarter, or by 0.04 × 10²¹ V/m² where it is small."]}, "run_times": {"this_property": ["r²SCAN single point with electric field gradients, 2 runs (5 atoms): 14 s (1,296 k-points) and 25 s (2,662 k-points) on 4 vCPUs (AMD EPYC).", "r²SCAN single point (5 atoms, 588 k-points): 13 s on 4 vCPUs (AMD EPYC).", "Together these used 3.5 vCPU-minutes."]}}